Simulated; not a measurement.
{"formula": "Au2SnP2", "space_group": "Cmcm", "property": "Mössbauer parameters", "of": {"nucleus": "119Sn"}, "method": {"name": "r²SCAN", "program": "dft", "known_error": "In our tests its isomer shifts missed 27 measured ones by 0.12 mm/s on average, and its splittings were typically a quarter off, and too large for tin(II)."}, "notes": ["The parameters are for atoms at rest. Velocities are for the γ ray of 23.87 keV. The splitting has the sign of eQVzz, for the excited level's tabulated quadrupole moment Q of −132 mb (Stone, IAEA, INDC(NDS)-0833, 2021).", "The isomer shift is against CaSnO₃ or SnO₂, from the density at the nucleus by a straight line that is fitted to the measured shifts of 27 sites. How well it ranks similar crystals hasn't been tested.", "Spin–orbit coupling is left out, which can move the gradients at and beside Au and Sn. In our tests it moved some heavy elements' by next to nothing, and Bi's in Bi₂Se₃ by over half."], "structure": {"cell": {"a": 3.229, "b": 11.375, "c": 11.239}, "sites": [["Au", "4a", 0, 0, 0], ["Au", "4c", 0, 0.2271, 0.25], ["Sn", "4c", 0, 0.4758, 0.25], ["P", "8f", 0, 0.2018, 0.0441]], "relaxed_in": "r²SCAN", "starting_structure": "a calculated one from the Alexandria database"}, "values": {"sites": {"Sn": {"isomer_shift_mm_per_s": 2.92, "quadrupole_splitting_mm_per_s": -0.48, "Vzz_1e21_V_per_m2": 5.42, "asymmetry": 0.7, "Vzz_axis": "along c"}}}, "ground_state": {"method": "r²SCAN", "program": "dft", "energy_above_hull_meV_per_atom": 16, "magnetic_order": "none"}, "notes_on_the_results": {"notes": ["By Löwdin's projections, Sn's valence shell holds 1.79 s and 2.51 p electrons, of which the p orbital along the axis of Vzz holds 0.85 electrons, and the two across it 0.83 each on average. These counts move charge from anions to cations, so they compare only between sites with like neighbours, and to about 0.03 electron. In our tests an imbalance of under 0.2 electron followed the gradient poorly. In a few test crystals an s electron was worth about +3.6 mm/s of shift, and a p electron −0.4."]}, "run_times": {"this_property": ["r²SCAN single point with electric field gradients, 2 runs (10 atoms): 13 s (882 k-points) and 22 s (1,944 k-points) on 16 vCPUs (AMD EPYC).", "r²SCAN single point (10 atoms, 450 k-points): 37 s on 4 vCPUs (AMD EPYC).", "Together these used 12 vCPU-minutes."]}}